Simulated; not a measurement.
{"formula": "HfAu3", "space_group": "Pmmn", "property": "relaxed structure and ground state", "method": {"name": "r²SCAN+rVV10", "program": "dft", "spin_orbit_shift_from": {"band gap": "r²SCAN+rVV10+SOC", "formation energy": "r²SCAN+rVV10+SOC"}, "in_general": "The crystal is relaxed with density functional theory in a plane-wave PAW code, using r²SCAN+rVV10, with spin. That is r²SCAN, a meta-GGA functional, with the nonlocal rVV10 term for dispersion forces. DFT starts from a learned potential's guess (PET-MAD or PET-OMat) where that lies near the starting structure, and from the starting structure too where the guess goes far. A few collinear magnetic orders are tried wherever a moment survives, and the relaxation keeps the starting symmetry unless such an order lowers it. All this is at 0 K, for perfectly ordered crystals, without zero-point energy, spin–orbit coupling or a Hubbard U.", "caveats": ["In tests, the formation energies of hafnium's oxides and nitrides differed by up to 0.07 eV per atom between programs that used the same functional."]}, "structure": {"origin_choice": 2, "cell": {"a": 4.802, "b": 6.02, "c": 4.9}, "sites": [["Hf", "2a", 0.25, 0.25, 0.1606], ["Au", "2b", 0.25, 0.75, 0.1568], ["Au", "4e", 0.25, 0.5022, 0.6635]], "relaxed_in": "r²SCAN+rVV10", "starting_structure": "a calculated one from the Materials Project", "before_relaxation": {"space_group": "Pmmn", "origin_choice": 2, "cell": {"a": 4.835, "b": 6.029, "c": 4.912}, "sites": [["Hf", "2a", 0.25, 0.25, 0.1597], ["Au", "2b", 0.25, 0.75, 0.1541], ["Au", "4e", 0.25, 0.5019, 0.6632]]}}, "values": {"volume_Å3_per_atom": 17.7, "density_g_per_cm3": 18.04, "formation_energy_eV_per_atom": -0.516, "cohesive_energy_eV_per_atom": 5.05, "band_gap_eV": 0.0, "formation_energy_with_spin_orbit_eV_per_atom": -0.543, "band_gap_with_spin_orbit_eV": 0.0, "magnetic_order": "none"}, "notes_on_the_results": {"notes": ["Relaxed HfAu₃: space group Pmmn, 8 atoms in the primitive cell, 17.70 Å³ per atom, 18.04 g/cm³", "Neighbours: Hf has 12 Au at 2.86 to 3.01 Å [anticuboctahedron]. Au1 has 8 Au (2 at 2.84, 2 at 2.90 and 4 at 2.97 Å) and 4 Hf (2 at 2.86 and 2 at 3.01 Å) [anticuboctahedron]. Au2 has 8 Au at 2.84 to 3.04 Å and 4 Hf (1 at 2.87, 1 at 2.89 and 2 at 2.95 Å) [anticuboctahedron].", "Formation energy: −0.516 eV per atom, from hcp Hf (space group P6_3/mmc) and fcc Au (space group Fm-3m).", "Magnetism: no moments. No lower state came from starting with parallel or opposed spins.", "Band gap (r²SCAN+rVV10): none, so it is a metal. The density of states at the Fermi level, averaged over about 0.1 eV, is 0.38 per eV per atom.", "In r²SCAN+rVV10 it is a metal with spin–orbit coupling and without it. The coupling lowers the density of states at the Fermi level by 0.01 per eV per atom, to 0.37.", "In r²SCAN+rVV10 the coupling lowers the formation energy by 0.027 eV per atom, to −0.543."]}, "run_times": {"this_calculation": ["r²SCAN+rVV10 single point, 10 runs (8 atoms): from 8 s (200 k-points, light settings) to 25 s (200 k-points, spin-polarised, light settings) on 4 vCPUs (AMD EPYC), summing to 2.1 min.", "r²SCAN+rVV10 single point, 4 runs (16 atoms, spin-polarised, light settings): from 15 s (108 k-points) to 44 s (120 k-points) on 16 vCPUs (AMD EPYC), summing to 1.9 min.", "r²SCAN+rVV10 relaxation (8 atoms, 240 k-points, 5 steps): 12 s on 16 vCPUs (AMD EPYC).", "r²SCAN+rVV10 single point with band energies (8 atoms, 336 k-points, bands at 270 k-points): 8 s on 16 vCPUs (AMD EPYC).", "r²SCAN+rVV10 single point with density of states (8 atoms, 180 k-points, 1,440-point k-mesh for the density of states): 10 s on 16 vCPUs (AMD EPYC).", "r²SCAN+rVV10+SOC single point with density of states (8 atoms, 180 k-points, 1,440-point k-mesh for the density of states): 29 s on 16 vCPUs (AMD EPYC).", "Together these used 55 vCPU-minutes."]}}